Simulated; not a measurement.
{"film": "amorphous In–Ga–Zn oxide (In:Ga:Zn = 3:1:2)", "defect": "an added water molecule", "method": "Plane-wave PAW DFT in our DFT code, at the one k-point (¼, ¼, ¼) and at the film's own fixed lattice. r²SCAN found the structures, with the middle of a smooth cutoff at 330 eV in the searches and then at 540 eV. HSE06, DD-PBE0 and HISS are single points at those structures, at 510 eV. DD-PBE0 has 1/ε∞ = 0.26 of exact exchange, by the film's calculated ε∞, and HISS is a double range-separated hybrid. An even number of electrons was relaxed without spin, and then tested for a lower magnetic state in r²SCAN, but not in the hybrids. \"HSE06, relaxed\" is no single point, but has each structure converged again in HSE06. At each charge DFT relaxed starting structures about the site. Where a first round of those gave a form of the wanted sort, with an even number of electrons, a learned potential proposed more. The lowest form of that sort was taken, which needn't be the lowest in the cell. Where hops were searched, it then settled, step by step, into any lower minimum that it reaches with its charge kept, either over less than 0.2 eV or, if that minimum is no hop away, by a way no higher than its lowest hop. The film wasn't annealed about it. Only the neutral molecule was searched, whole or split into two hydroxyls. For those, each H in turn was also tried on every O within 6 Å of the chosen one, so they needn't be neighbours. The first starts lay within about 3.5 Å of the chosen O, and were followed wherever they relaxed to. No dispersion correction was added, which would lower a molecule's energy in the film. Its turning and rattling are treated as harmonic vibrations, which is crude in a wide void. A formation energy counts from the free molecule at rest. A site that has no such form, as one that traps nothing, has no value. Two sites that lead to one form count once. Each quantity is over the sites that have it in all the methods shown, if there are at least four, and a method that lacks over a fifth of its sites isn't shown. Any groups are by the metals about the defect's anion, or for a level or a filling about the O that was taken out.", "film's_making": "The film is modelled by 7 cubic, periodic and stoichiometric cells of 168 atoms, with no surface and no hydrogen of their own. A learned potential cooled each from a melt, at 10 K/ps from 1,900 to 700 K, at no pressure. 1 more of this film's cells was dropped for beginning to crystallise. r²SCAN relaxed the cells to zero pressure, though a cube keeps a shear stress of about 1 GPa, and aged them: it put a vacancy (neutral, and +2) or a proton at each O, or a hydride beside each metal atom, relaxed, undid that and relaxed again, and kept any form that was over 0.04 eV lower with no O–O or metal–metal bond. A wider search can still find lower ones. A sputtered or ALD film isn't made so, and its structure may differ.", "known_errors": {"levels": "At 30 sites of ten such defects in three compositions, r²SCAN's search was repeated with up to twice the starts and other random shakes. Of their 55 forms, 51 kept their energy within 0.05 eV. The other four differed by 0.3 to 0.5 eV (20 to 35% of r²SCAN's mean gap), two each way, so a search can miss a lower form. In cells four times as large, relaxed again in r²SCAN at the lower cutoff and with no new search, 55 formation energies moved by 0.13 eV, and 39 levels by 0.12 (root mean squares; both about 9% of that gap). Those of charged added O, of two holes and of two trapped electrons moved by up to 0.5. At the same structures, 16 r²SCAN levels differed in VASP by 0.04 eV, and 47 formation energies by 0.08 (root mean squares; 3 and 6% of that gap)."}, "lab_check": {"levels": "No energy or level of this defect in an amorphous film was compared with a measurement, so those and their trends with composition are unchecked. In crystals, the enthalpies of making Zn(OH)₂, GaOOH and In(OH)₃ from their metals' oxides and water vapour were compared with measured ones, at 298 K and with r²SCAN's harmonic modes. HSE06's were 20% off (0.14 eV for each H₂O; a root mean square), within our bar of 0.2 eV, DD-PBE0's 19%, HISS's 18% and r²SCAN's 6%. HSE06's changes between metals were off by 97% of the measured changes (0.2 eV), which misses our bar of 50%, mostly as it binds GaOOH's water too weakly. The other hybrids' were about as far off, and r²SCAN's by 25%."}, "density_g/cm³": 6.19, "sites": "7 in 7 cells, each an O that was chosen beside its cell's widest void", "of_which_are_in_a_lower_form_of_their_cell,_to_which_the_defect_led,_and_needn't_be_typical": 1, "mean_gap_eV": {"r²SCAN": 1.11, "HSE06": 2.19, "DD-PBE0": 2.98, "HISS": 3.1, "HSE06, relaxed": 2.24}, "the formation energy at charge 0, as two hydroxyls, in eV": {"sites": 7, "mean": {"r²SCAN": -1.25, "HSE06": -0.96, "DD-PBE0": -0.99, "HISS": -1.16, "HSE06, relaxed": -0.95}, "standard_deviation": {"r²SCAN": 0.43, "HSE06": 0.46, "DD-PBE0": 0.47, "HISS": 0.58, "HSE06, relaxed": 0.46}, "least": {"r²SCAN": -1.95, "HSE06": -1.69, "DD-PBE0": -1.73, "HISS": -2.01, "HSE06, relaxed": -1.66}, "most": {"r²SCAN": -0.75, "HSE06": -0.39, "DD-PBE0": -0.4, "HISS": -0.29, "HSE06, relaxed": -0.34}}, "the formation energy at charge 0, as a whole molecule, in eV": {"sites": 7, "mean": {"r²SCAN": -0.62, "HSE06": -0.3, "DD-PBE0": -0.32, "HISS": -0.39, "HSE06, relaxed": -0.29}, "standard_deviation": {"r²SCAN": 0.22, "HSE06": 0.23, "DD-PBE0": 0.23, "HISS": 0.22, "HSE06, relaxed": 0.23}, "least": {"r²SCAN": -0.89, "HSE06": -0.59, "DD-PBE0": -0.61, "HISS": -0.65, "HSE06, relaxed": -0.59}, "most": {"r²SCAN": -0.34, "HSE06": 0.01, "DD-PBE0": -0.01, "HISS": -0.08, "HSE06, relaxed": 0.02}}, "the energy of the lowest two hydroxyls over the lowest whole molecule's, in eV": {"sites": 7, "mean": {"r²SCAN": -0.63, "HSE06": -0.67, "DD-PBE0": -0.68, "HISS": -0.77, "HSE06, relaxed": -0.66}, "standard_deviation": {"r²SCAN": 0.46, "HSE06": 0.46, "DD-PBE0": 0.46, "HISS": 0.55, "HSE06, relaxed": 0.45}, "least": {"r²SCAN": -1.2, "HSE06": -1.24, "DD-PBE0": -1.26, "HISS": -1.48, "HSE06, relaxed": -1.23}, "most": {"r²SCAN": -0.14, "HSE06": -0.13, "DD-PBE0": -0.13, "HISS": -0.05, "HSE06, relaxed": -0.11}}}